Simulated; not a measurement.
{"formula": "La2Cu3Ga", "space_group": "Imm2", "property": "optical response and colour of a metal", "method": {"name": "r²SCAN", "program": "dft", "known_error": "In our tests on 21 metals, its reflectance near 633 nm missed the measured one by 4 percentage points in the median, but by 19 to 28 in copper, TiN and AuAl₂, and in an earlier test by 38 in VN."}, "notes": ["The spectrum is that of independent particles, without local fields or spin–orbit coupling. The free electrons' damping isn't calculated, but taken as 0.1 eV. The transitions between bands are smeared by 0.1 eV, and their lifetimes, which would smooth peaks and dips, are left out.", "A reflectance is a flat surface's at normal incidence, and the colour is that of its mirror reflection in daylight. They and ε are means over polarisations. The film is free-standing and has that mean ε, and the sunlight is AM1.5G. The sphere is far smaller than the wavelength, and a value for a range is a mean over photon energy.", "r²SCAN puts the filled d bands of Cu too high, so any transitions from them begin too low, in a true metal by some tenths of an eV. r²SCAN misplaces the f levels of La, so the transitions from or to them are unreliable.", "The lowest plasmon is taken as the first energy at which ε₁ rises through zero with an ε₂ under 2, or under 5 if that zero is sharp. The strongest peak of energy loss can lie far higher. Over 8 eV ε₁ often grazes zero, so the plasmon can be many eV wide, and another zero could have counted. Its energy hasn't been tested against measurement."], "values": {"unscreened_plasma_energy_of_free_electrons_eV": 3.27, "least_unscreened_plasma_energy_over_polarisations_eV": 2.95, "polarisation_of_plasmon_and_onset": "along a", "lowest_plasmon_eV": 11.66, "interband_onset_eV": null, "reflectance_percent": {"450 nm": 50, "550 nm": 57, "633 nm": 61, "650 nm": 63}, "permittivity_at_633_nm": {"ε1": -7.3, "ε2": 13}, "interband_ε2": {"0.5 eV": 109, "0.75 eV": 70, "1 eV": 46, "1.25 eV": 27, "1.5 eV": 19, "2 eV": 13, "3 eV": 7.9, "5 eV": 6.0}, "plasmonic_quality_−ε1/ε2_at_633_nm": 0.55, "colour_CIELAB": {"L*": 80, "a*": 0, "b*": 7, "C*": 7}, "sunlight_absorbed_by_an_opaque_piece_percent": 36, "daylight_through_a_10_nm_film_percent": 34, "width_of_hyperbolic_range_eV": 0.0, "absorption_of_a_small_sphere_in_water_um2_per_um3": {"400 to 700 nm": 26, "700 to 1350 nm": 4.8}, "mean_interband_ε2_from_800_to_2500_nm": 49}, "structure": {"cell": {"a": 4.012, "b": 4.235, "c": 15.305}, "sites": [["La", "2a", 0, 0, 0], ["La", "2b", 0, 0.5, 0.2558], ["Cu", "2a", 0, 0, 0.4228], ["Cu", "2a", 0, 0, 0.5862], ["Cu", "2b", 0, 0.5, 0.8327], ["Ga", "2b", 0, 0.5, 0.6649]], "relaxed_in": "r²SCAN", "starting_structure": "a calculated one from the Alexandria database"}, "ground_state": {"method": "r²SCAN", "program": "dft", "energy_above_hull_meV_per_atom": 40, "magnetic_order": "none"}, "notes_on_the_results": {"notes": ["The free electrons' plasma energy is 3.27 eV (3.8 along a, 2.9 along b and 3.0 along c). The plasmon is given for light polarised along a, where the crystal conducts best. With the transitions between bands, the lowest plasmon lies at 11.66 eV, where that polarisation's ε₁ rises through zero and ε₂, with the free electrons' part, is 0.76.", "For light polarised along a, the ε₂ of the transitions between bands is already over 1 at 0.3 eV, the lowest energy that is looked at, so no onset is given. A clear window, in which it stays under 1 just above the plasmon, is looked for only where the plasmon lies under 5 eV.", "At 633 nm, depending on the polarisation, it reflects 63% along a, 57% along b and 64% along c, a contrast of 7 points.", "The absorption of a small sphere of it in water has no strong, clear peak between 0.5 and 5 eV, but rises to 83 μm² per μm³ by 5 eV. The sphere's plasmon needs ε₁ near −3.5 and a small ε₂.", "From 2.99 eV to 3.57 eV, ε₁ is negative for one polarisation and positive for another, and that is the widest of several such stretches. But to count as hyperbolic it has to be larger in size than ε₂ in both, and no such range is 0.05 eV wide. Within that stretch it comes nearest at 3.16 eV, where ε is −3.3 + 9.2i along a, 2.1 + 7.4i along b and −2.2 + 6.8i along c."]}, "run_times": {"this_property": ["r²SCAN single point with independent-particle optics (6 atoms, 480 k-points, 240-point k-mesh for the optics, 110 bands, k·p interpolation between the k-points): 2.6 min on 4 vCPUs (Intel Xeon)."]}}